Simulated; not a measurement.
{"formula": "Sc2RhIrIn4", "space_group": "Amm2", "property": "Bader charges", "method": {"name": "r²SCAN, with Bader's analysis of the density", "program": "our DFT code", "known_error": "In our tests on over 100 crystals, our DFT code's and VASP's mean charges of an element differed by 0.01 e in the median, and by about 0.3 e at most, in perchlorates, where our DFT code's match a calculation with all the electrons."}, "notes": ["A Bader charge is not an oxidation state: in a salt it's usually smaller, and in an alloy it also counts how the atoms share the space.", "Our own script averages the atoms' charges, and gives any maximum of the density on a bond between two like atoms of a non-metal or metalloid to those atoms.", "Electrons between the atoms, as in an electride, count as an atom's unless the density has a maximum there.", "The values leave out spin–orbit coupling."], "caution": "The crystal's structure or ground state is in some doubt; see the notes after the results.", "values": {"mean_charges_e": {"Sc": 1.58, "Rh": -1.44, "Ir": -1.78, "In": 0.02}, "mean_basin_volumes_Å3": {"Sc": 12.3, "Rh": 23.1, "Ir": 25.9, "In": 22.3}}, "structure": {"cell": {"a": 8.626, "b": 3.778, "c": 9.983}, "sites": [["Sc", "2a", 0, 0, 0], ["Sc", "2b", 0.5, 0, 0.1436], ["Rh", "2a", 0, 0, 0.307], ["Ir", "2b", 0.5, 0, 0.8348], ["In", "4c", 0.2029, 0, 0.7109], ["In", "4c", 0.2949, 0, 0.4316]], "relaxed_in": "r²SCAN", "starting_structure": "a calculated one from the Open Quantum Materials Database"}, "ground_state": {"method": "r²SCAN", "program": "our DFT code", "energy_above_hull_meV_per_atom": 57, "magnetic_order": "none"}, "notes_on_the_results": {"notes": ["The remaining notes are on the crystal's structure and ground state.", "The crystal's relaxation moved far from the starting structure."]}, "run_times": {"this_property": ["Our DFT code, r²SCAN single point with Bader charges (8 atoms, 600 k-points): 69 s on 4 vCPUs (Intel Xeon)."]}}